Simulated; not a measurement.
{"formula": "MgIrPdAl", "space_group": "F-43m", "property": "plasma frequency and Fermi velocity", "method": {"name": "r²SCAN", "program": "The DFT code and BoltzTraP2 26.3.1", "known_error": "In our tests on 28 metals, its plasma frequencies missed the measured ones by 13% in the median and were mostly too high, most of all in the magnets Fe and FeSn, at 1.7 and 2.6 times the measured."}, "notes": ["BoltzTraP2 interpolated the bands from 120 irreducible k-points. The sums over the Fermi surface are at 300 K, without spin–orbit coupling. The plasma frequency is Drude's, unscreened. All electrons are taken to have one mean free path λ, which isn't calculated. Correlations that make electrons heavier are left out."], "structure": {"cell": {"a": 6.112}, "sites": [["Mg", "4a", 0, 0, 0], ["Ir", "4c", 0.25, 0.25, 0.25], ["Pd", "4d", 0.75, 0.75, 0.75], ["Al", "4b", 0.5, 0.5, 0.5]], "relaxed_in": "r²SCAN", "starting_structure": "a calculated one from the Alexandria database"}, "values": {"plasma_frequency_eV": 6.21, "rms_fermi_velocity_1e5_m_per_s": 7.94, "resistivity_times_mean_free_path_1e-16_ohm_m2": 11.3}, "ground_state": {"method": "r²SCAN", "program": "dft", "energy_above_hull_meV_per_atom": 87, "magnetic_order": "none"}, "notes_on_the_results": {"notes": ["On their own k-mesh, these sums have 0.33 states per eV and atom at the Fermi level."]}, "run_times": {"this_property": ["r²SCAN single point with band energies, 3 runs (4 atoms, 9×9×9 k-mesh): from 7 s (bands at 56 k-points) to 20 s (bands at 320 k-points) on 4 vCPUs, summing to 36 s.", "BoltzTraP2, band interpolation and Boltzmann transport, 2 runs (4 atoms, 3 bands): 6 s (56 irreducible k-points) and 7 s (120 irreducible k-points) on 4 vCPUs (AMD EPYC).", "Together these used 3.3 vCPU-minutes."]}}